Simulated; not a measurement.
{"formula": "Y2Pt2S7", "space_group": "Fd-3m", "property": "orbital make-up of the electronic states", "method": {"name": "r²SCAN, with Löwdin's projections of the states", "program": "our DFT code", "known_error": "In our tests on 61 crystals, our DFT code and VASP agreed within 0.05 eV on a centre and 1 point on a share nine times in ten, but another choice of orbitals often changes a share by 10 to 60% of itself, and typically moves a centre by 0.1 eV, or by 0.3 for an early metal's d and 0.7 for a metal's p."}, "notes": ["Our DFT code projects the states on free atoms' orbitals, made orthogonal by Löwdin's method, and our own script averages over energy, so counts and shares are approximate.", "A shell's centre is the mean energy of the middle 80% of its filled states, over all its element's atoms, and its marks are the means around their 10% and 90% points. Its count includes its share of the bonds, so a formally empty shell has one too.", "Energies are from the valence-band top, and states are counted down to −12 eV, or −17 for Y 4d and S 3p. A shell may have gaps between its marks, so its centre is a mean and needn't be a level. Weight in a distant band can pull a mark far out, and the centre too.", "The shares of the highest filled and the lowest empty state are means over any states that are degenerate with them. Those within 0.3 eV can differ, since a flatter band nearby can outweigh that state.", "The rest of the states lies in shells that aren't named, such as most elements' outer s, or in no orbital, as between the atoms. Most metals' empty p shells aren't projected on, so their neighbours' counts and shares take in part of that weight.", "The d shell of Y is wide enough to take in part of the neighbours' states, so its weight in the filled states can be too high.", "These states are calculated without spin–orbit coupling, which would split Pt 5d."], "values": {"filled_shells": {"Y 4d": {"electrons_per_atom": 1.7, "centre_eV": null, "lower_mark_eV": null, "upper_mark_eV": -0.9}, "Pt 5d": {"electrons_per_atom": 8.2, "centre_eV": -3.95, "lower_mark_eV": -6.0, "upper_mark_eV": -1.4}, "S 3p": {"electrons_per_atom": 4.6, "centre_eV": -2.86, "lower_mark_eV": -5.8, "upper_mark_eV": -0.7}}, "shares_within_0.3_eV_of_the_valence_band_top_percent": {"S 3p": 87, "Y 4d": 5, "Pt 5d": 5, "the rest": 2}, "shares_within_0.3_eV_of_the_conduction_band_bottom_percent": {"Pt 5d": 35, "S 3p": 34, "Y 4d": 19, "the rest": 12}, "shares_of_the_highest_filled_state_percent": {"S 3p": 93, "Y 4d": 4, "Pt 5d": 1, "the rest": 1}, "shares_of_the_lowest_empty_state_percent": {"Pt 5d": 37, "S 3p": 27, "Y 4d": 23, "the rest": 12}}, "structure": {"origin_choice": 2, "cell": {"a": 12.171}, "sites": [["Y", "16c", 0, 0, 0], ["Pt", "16d", 0.5, 0.5, 0.5], ["S", "8a", 0.125, 0.125, 0.125], ["S", "48f", 0.4141, 0.125, 0.125]], "relaxed_in": "r²SCAN", "starting_structure": "a calculated one from the Materials Project"}, "ground_state": {"method": "r²SCAN", "program": "our DFT code", "energy_above_hull_meV_per_atom": 82, "magnetic_order": "none"}, "notes_on_the_results": {"notes": ["Part of Y 4d lies far down, among the s bands, which pull its lower mark down to −12.6 eV, and can pull its centre too, which comes out at −3.95 eV, so neither is given as a value.", "The remaining notes are on the crystal's structure and ground state.", "At its size, the gap in r²SCAN is typically 20 to 40% too narrow, by our tests, and can be under half the real one."]}, "run_times": {"this_property": ["Our DFT code, r²SCAN single point with density of states (22 atoms, 4×4×4 k-mesh, 8×8×8 k-mesh for the density of states): 29 s on 16 vCPUs (AMD EPYC)."]}}